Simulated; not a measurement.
{"formula": "Mg2SiO4", "space_group": "Fddd", "property": "elastic stiffness", "method": {"name": "r²SCAN, from the stresses under strains of about 1% with the atoms relaxed, at 0 K", "program": "dft", "known_error": "In our tests of r²SCAN on semiconductors and insulators without moments, the bulk modulus was typically 6% from the measured one (167 crystals), and the shear modulus 4%, mostly too high (57)."}, "notes": ["The constants are the independent ones, in Voigt's notation, with x along a and y in the plane of a and b.", "The first three moduli are a polycrystal's, as Hill's means of Reuss's and Voigt's bounds, and they give the sound speeds and the Debye temperature. The hydrostatic bulk modulus is a single crystal's, in the limit of zero pressure. The minimum conductivity is Cahill's estimate of what vibrations alone would carry in the same solid fully disordered, at high temperature, and isn't the crystal's.", "An elastically stable crystal can still have unstable vibrations.", "The remaining notes are on the crystal's structure and ground state.", "The gap in r²SCAN is typically 20 to 30% too narrow, by our tests."], "structure": {"origin_choice": 2, "cell": {"a": 5.826, "b": 9.288, "c": 10.772}, "sites": [["Mg", "16f", 0.125, 0.4319, 0.125], ["Si", "8a", 0.125, 0.125, 0.125], ["O", "32h", 0.0335, 0.2622, 0.4532]], "relaxed_in": "r²SCAN", "starting_structure": "a calculated one from the Alexandria database"}, "values": {"bulk_modulus_GPa": 133, "shear_modulus_GPa": 71.4, "young_modulus_GPa": 182, "poisson_ratio": 0.27, "elastically_stable": true, "elastic_constants_GPa": {"C11": 199, "C12": 48.9, "C13": 115, "C22": 283, "C23": 44.3, "C33": 326, "C44": 37.0, "C55": 91.1, "C66": 61.8}, "density_g_per_cm3": 3.21, "hydrostatic_bulk_modulus_GPa": 130, "bulk_modulus_bounds_GPa": [130, 136], "shear_modulus_bounds_GPa": [64.8, 78.0], "universal_anisotropy_index": 1.1, "bulk_over_shear_modulus": 1.86, "young_moduli_along_x_y_z_GPa": [155, 270, 259], "linear_compressibilities_along_x_y_z_per_TPa": [3.52, 2.7, 1.46], "longitudinal_sound_speed_km_per_s": 8.44, "transverse_sound_speed_km_per_s": 4.72, "mean_sound_speed_km_per_s": 5.25, "debye_temperature_K": 716, "minimum_lattice_thermal_conductivity_W_per_m_K": 2.1}, "measured": ["Measured on Mg2SiO4 (α, Pnma): Debye temperature 763 K (298 K, from elastic constants).", "Measured on Mg2SiO4 (forsterite, Pnma): Debye temperature 767 K (from elastic constants).", "Measured on Mg2SiO4 (forsterite, Pnma): Debye temperature 763 K.", "Measured on Mg2SiO4 (orthorhombic, Pnma): Poisson's ratio 0.239 (polycrystal, 293 K).", "Measured on Mg2SiO4 (forsterite, Pnma): Poisson's ratio 0.242.", "Measured on Mg2SiO4 (Pnma): Young's modulus 198 GPa (296 K, from the bulk modulus and Poisson's ratio measured by Chung).", "Measured on Mg2SiO4 (orthorhombic): bulk modulus 129 GPa (single crystal, adiabatic, ultrasonic).", "Measured on Mg2SiO4 (olivine, Pnma): bulk modulus 128 GPa (ambient-pressure elasticity measurements).", "Measured on Mg2SiO4 (forsterite, Pnma): bulk modulus 128.8 GPa (298 K, adiabatic, resonance ultrasonic spectroscopy).", "Measured on Mg2SiO4 (orthorhombic, Pnma): density 3.21 g/cm³ (298 K).", "Measured on Mg2SiO4 (forsterite, Pnma): density 3.222 g/cm³ (298 K, specific gravity).", "Measured on Mg2SiO4 (forsterite, Pnma): density 3.22 g/cm³ (specific gravity).", "Measured on Mg2SiO4 (β): longitudinal speed of sound 9.69 km/s (298 K, isotropic average from elastic moduli).", "Measured on Mg2SiO4 (forsterite, Pnma): longitudinal speed of sound 8.57 km/s (298 K, Voigt-Reuss-Hill average).", "Measured on Mg2SiO4 (olivine, Pnma): longitudinal speed of sound 8.581 km/s (single crystal, 298 K, Hill average of single-crystal constants, resonance).", "Measured on Mg2SiO4 (Pnma): mean speed of sound 5.553 km/s (measured elastic constants).", "Measured on Mg2SiO4 (forsterite, Pnma): shear modulus 80.5 GPa.", "Measured on Mg2SiO4 (β): shear modulus 114 GPa (298 K, Voigt-Reuss-Hill average).", "Measured on Mg2SiO4 (gamma): shear modulus 119 GPa.", "Measured on Mg2SiO4 (forsterite (olivine), Pnma): transverse speed of sound 5.02 km/s.", "Measured on Mg2SiO4 (olivine, Pnma): transverse speed of sound 5.018 km/s (single crystal, 298 K, Hill average of single-crystal constants, resonance).", "Measured on Mg2SiO4 (olivine, Pnma): transverse speed of sound 5.015 km/s (single crystal, 298 K, Hill average from single-crystal elastic constants, ultrasonic pulse)."], "ground_state": {"method": "r²SCAN", "program": "dft", "energy_above_hull_meV_per_atom": 96, "magnetic_order": "none"}, "notes_on_the_results": {"notes": ["The remaining notes are on the crystal's structure and ground state.", "The crystal lies 96 meV per atom above another structure of this formula, a measured one (COD 9014297) in space group Pnma."]}, "run_times": {"this_property": ["r²SCAN relaxation in a fixed cell for the elastic constants, 7 runs (14 atoms, 135 k-points): from 8 s (1 step) to 18 s (5 steps) on 16 vCPUs (Intel Xeon), summing to 88 s."]}}